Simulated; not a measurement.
{"formula": "DyAs", "space_group": "Fm-3m", "property": "the f ion's valence, multiplet and levels, and the gap that they leave", "method": {"name": "the Hubbard-I limit, starting from the crystal as relaxed in r²SCAN", "program": "Elk 10.2.4; Quantum ESPRESSO 7.5 for the free ion's tabulated level and orbital", "run_in": "PBEsol", "as_run": ["Hubbard-I limit, from all-electron PBEsol without spin in Elk, with Dy's 4f electrons held in its core. The model omits their mixing with the bands, and their crystal field. The count is changed on every Dy at once, so a dilute one's levels may differ."], "by_quantity": ["band gap: PBEsol with Hubbard-I f levels", "effective moment of the f ion: the free ion's multiplets, at 300 K", "position of the lowest empty 4f level, valence of the f ion: Hubbard-I limit"], "in_general": "All-electron PBEsol holds the f electrons in the core. Half an electron more or fewer gives the energy to gain or lose one. The free ion's multiplets are added, scaled to the lanthanides' measured spectra and ionisation energies (NIST). Mixing, crystal field and relaxation are left out. The loss energy is within 0.4 eV of EuO's and Ce₂O₃'s measured gaps, the gain energy 1 eV under Eu₂O₃'s (arXiv:1203.6771, cond-mat/0503667). Elk gives the crystal's levels, Quantum ESPRESSO the free ion's level and orbital, and TRIQS its multiplets. Our own scripts integrate the orbital's repulsion, add these up and choose the valence.", "caveats": ["The f level, and any gap that it sets, moves by about 0.3 eV with the size of the sphere in which the f electrons are held.", "Our PAW files hold the 4f electrons of Dy in the core, as those of a trivalent ion, so its 4f moments and levels are left out unless a method treats that shell by name."]}, "notes": ["Hubbard-I limit, from all-electron PBEsol without spin in Elk, with Dy's 4f electrons held in its core. The model omits their mixing with the bands, and their crystal field. The count is changed on every Dy at once, so a dilute one's levels may differ."], "values": {"f_ion's_valence_in_the_Hubbard-I_limit": 3, "energy_to_lift_an_f_electron_into_the_empty_bands_in_the_Hubbard-I_limit_in_eV": 4.8, "energy_to_bring_an_electron_from_the_filled_bands_into_the_f_shell_in_the_Hubbard-I_limit_in_eV": 3.2, "gap_in_the_Hubbard-I_limit_where_it_is_zero_or_a_4f_level_sets_it_in_eV": 0, "PBEsol_gap_of_the_bands_other_than_f_at_the_valence_in_the_Hubbard-I_limit_in_eV": 0, "free_f_ion's_effective_moment_at_300_K_in_μB": 10.6}, "structure": {"cell": {"a": 5.802}, "sites": [["Dy", "4a", 0, 0, 0], ["As", "4b", 0.5, 0.5, 0.5]], "relaxed_in": "r²SCAN", "starting_structure": "a measured one from the Crystallography Open Database"}, "notes_on_the_results": {"notes": ["Dy is trivalent here, with nine 4f electrons. For each Dy, it would cost 4.8 eV to lift one into the empty bands and 3.2 eV to bring one in from the filled bands.", "With trivalent Dy, the other bands are metallic in PBEsol, and the 4f levels lie those distances below and above the Fermi level.", "Before rounding, the two costs add up to 8.0 eV. Of that, −0.7 eV comes from Hund's rules and spin–orbit coupling. The other 8.8 eV is mostly the screened repulsion U between evenly spread 4f electrons, and partly the Fermi level's shift as the other bands fill or empty.", "The free ion's ground multiplet is ⁶H15/2, with g = 1.32 and a saturated moment of 9.9 μB, and the next lies 439 meV higher. Its effective moment at 300 K is 10.6 μB.", "Leaving the ion in an excited multiplet gives further strong peaks, which cost up to 5.1 eV more in photoemission (3.2 for the strongest peak), and up to 2.7 eV more in inverse photoemission."]}, "run_times": {"this_calculation": ["Elk, PBEsol all-electron ground state with f electrons in the core, 3 runs (2 atoms): 11 to 12 s each on 4 vCPUs (Intel Xeon), summing to 35 s."]}}